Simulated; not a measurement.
{"formula": "Au8Al2Sn", "space_group": "C2/m", "property": "relaxed structure and formation energy", "method": {"name": "r²SCAN", "program": "dft", "known_error": "On alloys and other crystals with few anions or none in our tests, it missed measured formation enthalpies by 0.05 eV per atom and volumes by 1.5% on average. Its competing phases and elements may have used any of our builds. Put on one zero, their energies agreed within 0.13 meV per atom in nine of ten, but about one magnetic run in fifty ended in another state."}, "notes": ["A learned potential took the relaxation's first steps, and DFT finished it. No distortion of lower symmetry was looked for, except any that an order of spins or orbitals brings, so the crystal may be unstable against one.", "The values with spin–orbit coupling rest on a further run, with no atom moved. All the others leave it out.", "The hull is built from a list of measured and predicted phases of these elements, in the same method. Most of those were relaxed by a learned potential and then loosely by DFT, which in a few left the potential's cell as it was.", "In our tests the cohesive energies of 22 transition metals missed by 0.4 eV per atom on average, and a compound carries its elements' errors in proportion.", "The states at the Fermi level are averaged over about 0.1 eV.", "A label such as Au1 counts that element's sites, in the structure's order.", "The formation energy is relative to fcc Au, fcc Al and grey Sn.", "Our list of phases has no other structure of this formula, so none was compared.", "r²SCAN puts grey tin, the reference for Sn, about 0.1 eV per atom too far below white tin, the metal (against the real difference in Mehl et al., arXiv:2010.07168). So a metal's formation energy can be about 0.1 eV too high for each Sn atom, as our fit to measured intermetallics also finds, with a wide scatter. That changes its energy above the hull only where elemental Sn is a competing phase."], "structure": {"cell": {"a": 16.183, "b": 3.812, "c": 6.651, "beta": 105.24}, "sites": [["Au", "4i", 0.0919, 0, 0.4411], ["Au", "4i", 0.1767, 0, 0.9386], ["Au", "4i", 0.3194, 0, 0.7309], ["Au", "4i", 0.4522, 0, 0.2756], ["Al", "4i", 0.2959, 0, 0.3305], ["Sn", "2a", 0, 0, 0]], "relaxed_in": "r²SCAN", "before_relaxation": {"source": "a calculated one from the Alexandria database", "space_group": "C2/m", "cell": {"a": 16.311, "b": 3.941, "c": 6.587, "beta": 107.04}, "sites": [["Au", "4i", 0.0945, 0, 0.4518], ["Au", "4i", 0.1785, 0, 0.9294], ["Au", "4i", 0.3269, 0, 0.7439], ["Au", "4i", 0.4519, 0, 0.2713], ["Al", "4i", 0.2913, 0, 0.3337], ["Sn", "2a", 0, 0, 0]]}}, "values": {"formation_energy_eV_per_atom": -0.169, "energy_above_hull_meV_per_atom": 44, "cohesive_energy_eV_per_atom": 3.61, "band_gap_eV": 0.0, "states_at_fermi_level_per_eV_per_atom": 0.25, "unenhanced_sommerfeld_coefficient_mJ_per_K2_per_mol_of_atoms": 0.59, "density_g_per_cm3": 14.67, "volume_Å3_per_atom": 17.99, "magnetic_order": "none", "formation_energy_with_spin_orbit_eV_per_atom": -0.174, "band_gap_with_spin_orbit_eV": 0.0, "states_at_fermi_level_with_spin_orbit_per_eV_per_atom": 0.25, "dimensions_of_bonding": 3, "is_polar": false, "nearest_neighbours_Å": {"Au–Al": 2.59, "Au–Sn": 2.89}, "neighbours": {"Au1": "2 Al at 2.79 Å, 8 Au at 2.80 to 3.27 Å and 1 Sn at 2.92 Å", "Au2": "3 Al (2 at 2.73 and 1 at 2.81 Å), 8 Au at 2.90 to 3.23 Å and 1 Sn at 2.99 Å [distorted cuboctahedron]", "Au3": "3 Al (1 at 2.59 and 2 at 2.62 Å), 5 Au (2 at 2.80, 2 at 2.90 and 1 at 2.99 Å) and 2 Sn at 3.55 Å", "Au4": "1 Al at 2.65 Å, 2 Sn at 2.89 Å and 7 Au at 2.90 to 2.98 Å", "Al": "9 Au at 2.59 to 2.81 Å", "Sn": "12 Au (8 at 2.89 to 2.99 and 4 at 3.55 Å)"}, "shortest_distances_of_other_pairs_Å": {"Al–Al": 3.56, "Sn–Sn": 3.81}, "lowest_mixture_of_other_formulas": [{"formula": "Au4Al", "space_group": "P2_13", "share_of_atoms": 0.568, "formation_energy_eV_per_atom": -0.212, "structure_is_from": "the Materials Project"}, {"formula": "Au8Al3", "space_group": "R-3c", "share_of_atoms": 0.25, "formation_energy_eV_per_atom": -0.274, "structure_is_from": "the Materials Project"}, {"formula": "AuSn", "space_group": "P6_3/mmc", "share_of_atoms": 0.182, "formation_energy_eV_per_atom": -0.13, "structure_is_from": "the Materials Project"}], "energy_above_that_mixture_meV_per_atom": 44}, "notes_on_the_results": {"notes": ["No lower state came from starting with parallel spins."]}, "run_times": {"relaxation_and_ground_state": ["The learned potential PET-MAD, first guess at the structure, which DFT may not use (11 atoms): 14 s on 4 vCPUs (AMD EPYC).", "r²SCAN single point, 2 runs (11 atoms): 14 s (200 k-points, light settings) and 18 s (48 k-points, spin-polarised) on 4 vCPUs (AMD EPYC).", "r²SCAN single point, 3 runs (11 atoms): from 9 s (200 k-points, spin-polarised, light settings) to 11 s (450 k-points) on 16 vCPUs (AMD EPYC), summing to 31 s.", "r²SCAN relaxation, 2 runs (11 atoms, 6 steps): 14 s (200 k-points) and 25 s (450 k-points) on 16 vCPUs (AMD EPYC).", "r²SCAN single point with band energies (11 atoms, 240 k-points, bands at 296 k-points): 15 s on 16 vCPUs (AMD EPYC).", "r²SCAN single point with density of states (11 atoms, 135 k-points, 1,080-point k-mesh for the density of states): 11 s on 16 vCPUs (AMD EPYC).", "r²SCAN+SOC single point with density of states (11 atoms, 135 k-points, 1,080-point k-mesh for the density of states): 53 s on 16 vCPUs (AMD EPYC).", "Together these used 43 vCPU-minutes."]}}